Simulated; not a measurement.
{"formula": "Sr2Pb2Cu2RuO8Cl", "space_group": "P4/mmm", "property": "magnetic ground state among collinear orders", "method": {"name": "r²SCAN", "program": "dft", "known_error": "On oxides and halides that come out as metals without a U in our tests, it told rightly whether a magnet has a net moment or is an antiferromagnet in 25 of 44, and gave moments to 32 of 38 that have no magnetic order. Its competing phases and elements may have used any of our builds. Put on one zero, their energies agreed within 0.13 meV per atom in nine of ten, but about one magnetic run in fifty ended in another state."}, "notes": ["The moments are spins alone, and a site's is that within a sphere whose radius is about 0.4 of its atom's shortest bond. That holds only a third to three quarters of a 4d or 5d ion's spin.", "A label such as O2 counts that element's sites, in the structure's order.", "The values with spin–orbit coupling rest on a further run, with no atom moved and the spins started along c. All the others leave it out.", "r²SCAN binds monovalent Cu in oxides too weakly against divalent Cu and the metal, by about 0.1 eV for each Cu atom in our test against measurement. So it makes Cu₂O unstable against CuO and Cu, though the real one is stable.", "Without a U, r²SCAN can turn an insulating oxide or halide with moments into a metal.", "The magnetic orders were compared without spin–orbit coupling, which is strong on Ru, and can change which is lowest.", "r²SCAN can give a metal moments that are too large, or that the real one lacks, and can choose the wrong order."], "caution": "Some of these results are doubtful; see the notes after them.", "values": {"magnetic_order": "antiferromagnetic", "kind_of_order_is_decided_in_this_method": true, "net_moment_μB_per_formula_unit": 0.0, "site_moments_μB": {"Cu": [0.53, -0.53], "Ru": [1.41, -1.41], "O2": [0.16, -0.16]}, "with_spin_orbit": {"sizes_of_spin_moments_μB": {"Cu": 0.53, "Ru": 1.41, "O": {"from": 0.0, "to": 0.16}}}, "without_it_on_the_same_k_points": {"sizes_of_spin_moments_μB": {"Cu": 0.53, "Ru": 1.41, "O": {"from": 0.0, "to": 0.16}}}, "list_of_orders": [{"order": "the ground state's order (spins opposed in all of the Cu–Cu pairs at 3.88 Å, all of the Ru–Ru pairs at 3.88 Å, none of the Cu–Ru pairs at 4.08 Å and all of the Cu–Cu pairs at 7.13 Å)", "energy_meV_per_magnetic_atom": -56}, {"order": "spins opposed in all of the Cu–Cu pairs at 3.88 Å, all of the Ru–Ru pairs at 3.88 Å, none of the Cu–Ru pairs at 4.08 Å and none of the Cu–Cu pairs at 7.13 Å", "energy_meV_per_magnetic_atom": -56}, {"order": "spins opposed in all of the Cu–Cu pairs at 3.88 Å, all of the Ru–Ru pairs at 3.88 Å, all of the Cu–Ru pairs at 4.08 Å and all of the Cu–Cu pairs at 7.13 Å", "energy_meV_per_magnetic_atom": -55}, {"order": "parallel spins (0.2 μB on Cu)", "energy_meV_per_magnetic_atom": 0}]}, "structure": {"cell": {"a": 3.87, "c": 15.366}, "sites": [["Sr", "2g", 0, 0, 0.1441], ["Pb", "2g", 0, 0, 0.3746], ["Cu", "2h", 0.5, 0.5, 0.2683], ["Ru", "1c", 0.5, 0.5, 0], ["O", "2f", 0, 0.5, 0], ["O", "2h", 0.5, 0.5, 0.1256], ["O", "4i", 0, 0.5, 0.2779], ["Cl", "1d", 0.5, 0.5, 0.5]], "relaxed_in": "r²SCAN", "starting_structure": "a calculated one from the Materials Project"}, "ground_state": {"method": "r²SCAN", "program": "dft", "energy_above_hull_meV_per_atom": 20}, "notes_on_the_results": {"notes": ["By their coarse meshes of k-points, the list's energies can be several meV off.", "The crystal's relaxation began in space group Amm2 with 16 atoms in the primitive cell, and ended within 0.03 Å of the higher symmetry of space group P4/mmm.", "Spins are opposed in all of the Cu–Cu pairs at 3.87 Å and in all of the Ru–Ru pairs at 3.87 Å. The pairs that O bridges at over 140° are Cu–O–Cu at 3.87 Å (171°), all opposed; Ru–O–Ru at 3.87 Å (180°), all opposed; and Cu–O–Ru at 4.12 Å (180°), all parallel.", "This is the lowest state found from 14 collinear starts. The list's distances and energies, per Cu or Ru atom, are from rougher runs with fewer k-points, on the structure relaxed from parallel spins. With the two compared states relaxed and with the full k-points, this state lies 76 meV per Cu or Ru atom below parallel spins. The list leaves out further states, from −55 up."]}}